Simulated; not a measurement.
{"formula": "Ba5Zn4In", "space_group": "P4/mmm", "property": "plasma frequency and Fermi velocity", "method": {"name": "r²SCAN", "program": "The DFT code and BoltzTraP2 26.3.1", "known_error": "In our tests on 28 metals, its plasma frequencies missed the measured ones by 13% in the median and were mostly too high, most of all in the magnets Fe and FeSn, at 1.7 and 2.6 times the measured."}, "notes": ["BoltzTraP2 interpolated the bands from 429 irreducible k-points. The sums over the Fermi surface are at 300 K, without spin–orbit coupling. The plasma frequency is Drude's, unscreened. All electrons are taken to have one mean free path λ, which isn't calculated. Correlations that make electrons heavier are left out."], "structure": {"cell": {"a": 4.107, "c": 20.655}, "sites": [["Ba", "1a", 0, 0, 0], ["Ba", "2g", 0, 0, 0.1968], ["Ba", "2g", 0, 0, 0.3927], ["Zn", "2h", 0.5, 0.5, 0.0969], ["Zn", "2h", 0.5, 0.5, 0.2944], ["In", "1d", 0.5, 0.5, 0.5]], "relaxed_in": "r²SCAN", "starting_structure": "a calculated one from the Alexandria database"}, "values": {"plasma_frequency_eV": 4.09, "rms_fermi_velocity_1e5_m_per_s": 5.75, "resistivity_times_mean_free_path_1e-16_ohm_m2": 17.6, "lowest_plasma_frequency_eV": 3.67, "highest_plasma_frequency_eV": 4.28, "resistivity_times_mean_free_path_along_best_axis_1e-16_ohm_m2": 15.6, "resistivity_times_mean_free_path_along_worst_axis_1e-16_ohm_m2": 23.9}, "ground_state": {"method": "r²SCAN", "program": "dft", "energy_above_hull_meV_per_atom": 50, "magnetic_order": "none"}, "notes_on_the_results": {"notes": ["The plasma frequency is 4.28 eV in the ab plane and 3.67 along c, with a root mean square of 4.09. On their own k-mesh, these sums have 0.67 states per eV and atom at the Fermi level.", "The resistivity times λ is 15.6 × 10⁻¹⁶ Ω m² in the ab plane and 23.9 along c, with a harmonic mean of 17.6."]}, "run_times": {"this_property": ["r²SCAN single point with band energies (10 atoms, 128 k-points, bands at 40 k-points): 20 s on 4 vCPUs (AMD EPYC).", "r²SCAN single point with band energies, 6 runs (10 atoms, 128 k-points): from 13 s (bands at 162 k-points) to 31 s (bands at 320 k-points) on 16 vCPUs, summing to 2.2 min.", "BoltzTraP2, band interpolation and Boltzmann transport, 4 runs (10 atoms, 12 bands): from 4 s (40 irreducible k-points) to 6 s (429 irreducible k-points) on 4 vCPUs (AMD EPYC), summing to 21 s.", "Together these used 37 vCPU-minutes."]}}